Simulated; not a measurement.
{"formula": "Ba3Ir2Sn4", "space_group": "C2/m", "property": "orbital make-up of the electronic states", "method": {"name": "r²SCAN, with Löwdin's projections of the states", "program": "our DFT code", "known_error": "In our tests on 61 crystals, our DFT code and VASP agreed within 0.05 eV on a centre and 1 point on a share nine times in ten, but another choice of orbitals often changes a share by 10 to 60% of itself, and typically moves a centre by 0.1 eV, or by 0.3 for an early metal's d and 0.7 for a metal's p."}, "notes": ["Our DFT code projects the states on free atoms' orbitals, made orthogonal by Löwdin's method, and our own script averages over energy, so counts and shares are approximate.", "A shell's centre is the mean energy of the middle 80% of its filled states, over all its element's atoms, and its marks are the means around their 10% and 90% points. Its count includes its share of the bonds, so a formally empty shell has one too.", "Energies are from the Fermi level, and states are counted down to −12 eV, or −17 for Ba 5p, Sn 5s and Sn 5p. A shell may have gaps between its marks, so its centre is a mean and needn't be a level. Weight in a distant band can pull a mark far out, and the centre too.", "Densities of states are of both spins, and are converged to about 5%, except beside narrow peaks and in dips. Those at the Fermi level are averaged over about 0.1 eV, so beside a steep edge they take in its tail.", "The rest of the states lies in shells that aren't named, such as most elements' outer s, or in no orbital, as between the atoms. Most metals' empty p shells aren't projected on, so their neighbours' counts and shares take in part of that weight.", "The empty d shell of Ba is projected on for the shares, and not for the counts.", "The d shell of Ba is wide enough to take in part of the neighbours' states, so its weight at the Fermi level can be too high.", "These states are calculated without spin–orbit coupling, which would split Ba 5p, Ir 5d and Sn 5p."], "values": {"filled_shells": {"Ba 5p": {"electrons_per_atom": 6.0, "centre_eV": -13.92, "lower_mark_eV": -14.3, "upper_mark_eV": -13.5}, "Ir 5d": {"electrons_per_atom": 8.3, "centre_eV": -2.39, "lower_mark_eV": -4.0, "upper_mark_eV": -1.0}, "Sn 5s": {"electrons_per_atom": 1.6, "centre_eV": -7.37, "lower_mark_eV": -8.7, "upper_mark_eV": -3.5}, "Sn 5p": {"electrons_per_atom": 3.2, "centre_eV": -2.37, "lower_mark_eV": -5.5, "upper_mark_eV": -0.5}}, "states_at_the_fermi_level_per_eV_per_atom": 0.53, "mean_states_per_eV_per_atom_in_ranges_from_the_fermi_level": {"−1.5 to 0 eV": 0.64, "−0.3 to 0 eV": 0.52, "0 to 0.3 eV": 0.44, "0 to 1.5 eV": 0.53}, "shares_at_the_fermi_level_percent": {"Ba 5d": 34, "Sn 5p": 33, "Ir 5d": 22, "Sn 5s": 3, "the rest": 7}, "states_at_the_fermi_level_per_eV_per_atom_of_its_element": {"Ba 5d": 0.55, "Ir 5d": 0.53, "Sn 5s": 0.041, "Sn 5p": 0.4}}, "structure": {"cell": {"a": 12.879, "b": 4.735, "c": 9.12, "beta": 102.38}, "sites": [["Ba", "2a", 0, 0, 0], ["Ba", "4i", 0.3969, 0, 0.3103], ["Ir", "4i", 0.2834, 0, 0.6255], ["Sn", "4i", 0.1275, 0, 0.3869], ["Sn", "4i", 0.2876, 0, 0.9168]], "relaxed_in": "r²SCAN", "starting_structure": "a calculated one from the Alexandria database"}, "ground_state": {"method": "r²SCAN", "program": "our DFT code", "energy_above_hull_meV_per_atom": 56, "magnetic_order": "none"}, "notes_on_the_results": {"notes": ["Within 1.5 eV of the Fermi level the density of states, per eV and atom and averaged over about 0.1 eV, is highest (0.88) at −1.45 eV. Within 1.5 eV of the Fermi level it is lowest (0.39) at +0.25 eV."]}, "run_times": {"this_property": ["Our DFT code, r²SCAN single point with density of states, 2 runs (9 atoms, 256 k-points, 1,800-point k-mesh for the density of states): 63 to 70 s each on 16 vCPUs (AMD EPYC).", "Of these, the runs added for the analysis of the shells (methods run: r²SCAN) used 19 vCPU-minutes.", "Of these, the runs added for the analysis of the Fermi level (methods run: r²SCAN) used 17 vCPU-minutes.", "A calculation may also rest on runs that weren't added for it."]}}